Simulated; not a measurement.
{"formula": "RbRhUSe3", "space_group": "Cmcm", "property": "orbital make-up of the electronic states", "method": {"name": "r²SCAN+rVV10, with Löwdin's projections of the states", "program": "our DFT code", "known_error": "In our tests on 61 crystals, our DFT code and VASP agreed within 0.05 eV on a centre and 1 point on a share nine times in ten, but another choice of orbitals often changes a share by 10 to 60% of itself, and typically moves a centre by 0.1 eV, or by 0.3 for an early metal's d and 0.7 for a metal's p."}, "notes": ["Our DFT code projects the states on free atoms' orbitals, made orthogonal by Löwdin's method, and our own script averages over energy, so counts and shares are approximate.", "A shell's centre is the mean energy of the middle 80% of its filled states, over all its element's atoms, and its marks are the means around their 10% and 90% points. Its count includes its share of the bonds, so a formally empty shell has one too.", "Energies are from the Fermi level, and states are counted down to −12 eV, or −17 for Rb 4p, U 6d and Se 4p. A shell may have gaps between its marks, so its centre is a mean and needn't be a level. Weight in a distant band can pull a mark far out, and the centre too.", "In reality the 5f states of U are much changed by spin–orbit coupling and by correlation, which are left out, so their figures are only a rough guide.", "Densities of states are of both spins, and are converged to about 5%, except beside narrow peaks and in dips. Those at the Fermi level are averaged over about 0.1 eV, so beside a steep edge they take in its tail.", "The empty d shell of Rb isn't projected on, though those of Ca, Sr and Ba are. So the other atoms' figures take in part of that weight, and can read up to about a fifth higher than they would beside one of those three.", "The rest of the states lies in shells that aren't named, such as most elements' outer s, or in no orbital, as between the atoms. Most metals' empty p shells aren't projected on, so their neighbours' counts and shares take in part of that weight.", "The d shell of U is wide enough to take in part of the neighbours' states, so its weight in the filled states and at the Fermi level can be too high.", "These states are calculated without spin–orbit coupling, which would split Rb 4p and Se 4p.", "The remaining notes are on the crystal's structure and ground state.", "A partly filled 5f shell has several states in r²SCAN, and a calculation can end in one that is up to 0.1 eV per atom above the lowest, with another gap and another ranking of the magnetic orders.", "The ground state's moments on uranium are the spins alone, without the orbital moments that spin–orbit coupling brings. The real moments on uranium, and their order, may be quite different, or they may vanish.", "r²SCAN puts the filled 5f levels of uranium too high and the empty ones too low, which can close a gap.", "r²SCAN+rVV10 can give a metal moments that are too large, or that the real one lacks, and can choose the wrong order."], "caution": "The crystal's structure or ground state is in some doubt; see the notes after the results.", "values": {"filled_shells": {"Rb 4p": {"electrons_per_atom": 6.0, "centre_eV": -11.49, "lower_mark_eV": -11.9, "upper_mark_eV": -11.4}, "Rh 4d": {"electrons_per_atom": 8.1, "centre_eV": -2.36, "lower_mark_eV": -4.6, "upper_mark_eV": -0.6}, "U 6d": {"electrons_per_atom": 2.8, "centre_eV": null, "lower_mark_eV": null, "upper_mark_eV": -0.9}, "U 5f": {"electrons_per_atom": 2.9, "centre_eV": -0.97, "lower_mark_eV": -2.9, "upper_mark_eV": -0.3}, "Se 4p": {"electrons_per_atom": 4.4, "centre_eV": -3.25, "lower_mark_eV": -5.0, "upper_mark_eV": -1.2}}, "states_at_the_fermi_level_per_eV_per_atom": 0.35, "mean_states_per_eV_per_atom_in_ranges_from_the_fermi_level": {"−1.5 to 0 eV": 0.84, "−0.3 to 0 eV": 0.38, "0 to 0.3 eV": 0.37, "0 to 1.5 eV": 0.9}, "shares_at_the_fermi_level_percent": {"U 5f": 49, "Rh 4d": 31, "Se 4p": 13, "U 6d": 4, "the rest": 2}, "states_at_the_fermi_level_per_eV_per_atom_of_its_element": {"Rh 4d": 0.66, "U 6d": 0.078, "U 5f": 1.04, "Se 4p": 0.095}}, "structure": {"cell": {"a": 3.823, "b": 15.72, "c": 10.404}, "sites": [["Rb", "4c", 0, 0.2544, 0.25], ["Rh", "4c", 0, 0.5293, 0.25], ["U", "4a", 0, 0, 0], ["Se", "4c", 0, 0.933, 0.25], ["Se", "8f", 0, 0.3727, 0.5569]], "relaxed_in": "r²SCAN+rVV10", "starting_structure": "a calculated one from the Alexandria database"}, "ground_state": {"method": "r²SCAN+rVV10", "program": "our DFT code", "energy_above_hull_meV_per_atom": 39, "magnetic_order": "antiferromagnetic", "kind_of_order_is_decided_in_this_method": false}, "notes_on_the_results": {"notes": ["Part of U 6d lies far down, among the s bands, which pull its lower mark down to −12.5 eV, and can pull its centre too, which comes out at −4.04 eV, so neither is given as a value.", "Within 1.5 eV of the Fermi level the density of states, per eV and atom and averaged over about 0.1 eV, is highest (2.14) at the upper end of that range. Within 1.5 eV of the Fermi level it is lowest (0.34) at −0.05 eV.", "The remaining notes are on the crystal's structure and ground state.", "The magnetic order is undecided, since the lowest states are too close to rank with confidence."]}, "run_times": {"this_property": ["Our DFT code, r²SCAN+rVV10 single point with density of states (24 atoms, 108 k-points, 595-point k-mesh for the density of states, spin-polarised): 6.0 min on 16 vCPUs (AMD EPYC)."]}}